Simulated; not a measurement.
{"formula": "NbC", "space_group": "Fm-3m", "property": "the elastic constants, and the bulk, shear and Young's moduli", "method": {"name": "small strains, starting from the crystal as relaxed in PBEsol", "program": "our DFT code", "run_in": "PBEsol", "as_run": ["Our DFT code strained the relaxed crystal, in PBEsol."], "in_general": "The cell is strained slightly along each independent direction, its atoms are relaxed, and the elastic constants are read from the stresses, in the ground state's own method and magnetic order. The moduli are Hill's means for a dense polycrystal at 0 K. They say how a perfect crystal gives at first, and nothing of when it yields or breaks. Our DFT code, VASP or ABINIT gives the forces and stresses, and our own scripts fit the constants to them. Outside our DFT code they also relax the atoms, and they correct VASP's stress for its cutoff."}, "notes": ["Our DFT code strained the relaxed crystal, in PBEsol."], "structure": {"cell": {"a": 4.45}, "sites": [["Nb", "4a", 0, 0, 0], ["C", "4b", 0.5, 0.5, 0.5]], "relaxed_in": "PBEsol", "starting_structure": "a measured one from the Crystallography Open Database"}, "values": {"bulk_modulus_in_GPa": 322, "shear_modulus_in_GPa": 217, "Young's_modulus_in_GPa": 532}, "notes_on_the_results": {"notes": ["Elastic constants in GPa (atoms relaxed under strains of about 2%): C₁₁ = 718, C₁₂ = 124, C₄₄ = 176.", "A polycrystal, by Hill's mean: bulk modulus 322 GPa, shear modulus 217 GPa, Young's modulus 532 GPa, Poisson's ratio 0.22."]}, "run_times": {"this_calculation": ["Our DFT code, PBEsol relaxation in a fixed cell for the elastic constants, 2 runs (2 atoms, 26×26×26 k-mesh, 1 step): 2 to 7 s each on 16 vCPUs."]}}